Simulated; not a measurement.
{"formula": "MnB2", "space_group": "P6/mmm", "property": "sound speeds, the Debye temperature, and rough estimates of the thermal conductivity", "method": {"name": "Christoffel's equation for sound, starting from the crystal as relaxed in optB86b-vdW", "program": "VASP 6.6.1", "run_in": "optB86b-vdW", "by_quantity": ["Debye temperature, longitudinal speed of sound, transverse speed of sound: optB86b-vdW, from the elastic constants"], "in_general": "The elastic constants, from strained cells in the ground state's own method, give the speeds and the Debye temperature. Cahill's model gives the conductivity of a glass, and Slack's formula a rough one for the crystal, with no scattering calculated and the anharmonicity guessed from Poisson's ratio. In our test on 51 measured crystals, with r²SCAN's elastic constants, Slack's was typically off by a factor of 2.6, either way. The ground state's own program gives the stresses. Our own scripts fit the elastic constants to them, and apply the published formulas."}, "structure": {"cell": {"a": 2.993, "c": 2.943}, "sites": [["Mn", "1a", 0, 0, 0], ["B", "2d", "1/3", "2/3", 0.5]], "relaxed_in": "optB86b-vdW", "starting_structure": "a measured one from the Crystallography Open Database"}, "values": {"longitudinal_sound_speed_of_a_polycrystal_in_km/s": 9.1, "shear_sound_speed_of_a_polycrystal_in_km/s": 5.48, "Debye_mean_of_the_sound_speeds_in_km/s": 5.99, "highest_sound_speed_in_any_direction_in_km/s": 10.14, "lowest_sound_speed_in_any_direction_in_km/s": 4.96, "acoustic_impedance_of_a_polycrystal_in_MRayl": 50.7, "Debye_temperature_from_the_elastic_constants_in_K": 907, "least_lattice_thermal_conductivity_at_300_K_by_Cahill's_model_in_W/(m_K)": 1.83, "lattice_thermal_conductivity_at_300_K_by_Slack's_formula_in_W/(m_K)": null}, "notes_on_the_results": {"notes": ["Sound, from the elastic constants by VASP's optB86b-vdW: in a polycrystal 9.10 km/s lengthwise and 5.48 in shear, from a bulk modulus of 238 GPa, a shear modulus of 167 GPa and a density of 5.57 g/cm³. Its acoustic impedance is 50.7 MRayl.", "The three waves' speeds in km/s are 10.14, 6.34 and 4.96 along a; 7.70, 4.96 and 4.96 along c. Over all directions they range from 4.96 to 10.14.", "Debye temperature: 907 K, from a mean speed of 5.99 km/s, which is over the single crystal's directions and weights the slowest waves most.", "Cahill's model gives 1.83 W/(m K) at 300 K for the conductivity that its lattice would have as a glass, which is roughly the least that it could have.", "In optB86b-vdW it is a metal, whose electrons carry and scatter heat, so Slack's estimate is left out."]}, "run_times": {"this_calculation": ["The learned potential PET-OMat, finite-difference Hessian to precondition DFT's relaxation, 5 runs (6 atoms): 1 to 8 s each on 4 vCPUs (Intel Xeon), summing to 18 s.", "VASP, optB86b-vdW relaxation in a fixed cell for the elastic constants, 5 runs (6 atoms, 6,348 k-points, spin-polarised): from 2.4 min (1 step) to 49 min (3 steps) on 16 vCPUs, summing to 78 min.", "Together these used 21 vCPU-hours."]}}